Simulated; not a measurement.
{"formula": "Na3GaS3", "space_group": "P2_1/c", "property": "electric field gradients and quadrupole couplings", "method": {"name": "r²SCAN", "program": "dft", "known_error": "In our tests on 74 crystals, 83 quadrupole couplings of various elements lay typically 10% from the measured ones, and within 25% four times in five, though small ones can be far off."}, "notes": ["The gradients are for atoms at rest. Vzz is the tensor's principal value of largest size. A coupling is the size of eQVzz/h, for the isotope's tabulated quadrupole moment Q (Stone, IAEA, INDC(NDS)-0833, 2021). A site's number counts its element's sites in the structure's order.", "The remaining notes are on the crystal's structure and ground state.", "The gap in r²SCAN is typically 20 to 30% too narrow, by our tests."], "caution": "Some of these results are doubtful; see the notes after them.", "structure": {"cell": {"a": 13.625, "b": 12.087, "c": 7.646, "beta": 98.52}, "sites": [["Na", "4e", 0.0156, 0.2535, -0.0004], ["Na", "4e", 0.1932, 0.5182, 0.5813], ["Na", "4e", 0.2395, 0.6933, 0.0427], ["Na", "4e", 0.2454, 0.17, 0.4956], ["Na", "4e", 0.3682, 0.0886, 0.8916], ["Na", "4e", 0.475, 0.7306, 0.9241], ["Ga", "4e", 0.0735, 0.5066, 0.1806], ["Ga", "4e", 0.4345, 0.0224, 0.3149], ["S", "4e", 0.099, 0.5046, 0.8829], ["S", "4e", 0.1206, 0.6694, 0.3037], ["S", "4e", 0.1497, 0.142, 0.8113], ["S", "4e", 0.3715, 0.1876, 0.2358], ["S", "4e", 0.3872, 0.6099, 0.6148], ["S", "4e", 0.3938, 0.5314, 0.0884]], "relaxed_in": "r²SCAN", "starting_structure": "a measured one from the Crystallography Open Database"}, "values": {"sites": {"Na1": {"Vzz_1e21_V_per_m2": -0.86, "asymmetry": 1.0, "isotope": "23Na", "quadrupole_coupling_size_MHz": 2.16, "highest_NQR_line_MHz": 1.25}, "Na2": {"Vzz_1e21_V_per_m2": 0.56, "asymmetry": 0.11, "isotope": "23Na", "quadrupole_coupling_size_MHz": 1.42, "highest_NQR_line_MHz": 0.709}, "Na3": {"Vzz_1e21_V_per_m2": 0.67, "asymmetry": 0.46, "isotope": "23Na", "quadrupole_coupling_size_MHz": 1.69, "highest_NQR_line_MHz": 0.873}, "Na4": {"Vzz_1e21_V_per_m2": -0.77, "asymmetry": 0.88, "isotope": "23Na", "quadrupole_coupling_size_MHz": 1.94, "highest_NQR_line_MHz": 1.09}, "Na5": {"Vzz_1e21_V_per_m2": 0.73, "asymmetry": 0.64, "isotope": "23Na", "quadrupole_coupling_size_MHz": 1.84, "highest_NQR_line_MHz": 0.98}, "Na6": {"Vzz_1e21_V_per_m2": 0.95, "asymmetry": 0.52, "isotope": "23Na", "quadrupole_coupling_size_MHz": 2.4, "highest_NQR_line_MHz": 1.25}, "Ga1": {"Vzz_1e21_V_per_m2": 5.99, "asymmetry": 0.85, "Vzz_axis": "at 87° to its shortest bond (to S)", "isotope": "69Ga", "quadrupole_coupling_size_MHz": 24.8, "highest_NQR_line_MHz": 13.8}, "Ga2": {"Vzz_1e21_V_per_m2": 5.59, "asymmetry": 0.89, "Vzz_axis": "at 86° to its shortest bond (to S)", "isotope": "69Ga", "quadrupole_coupling_size_MHz": 23.1, "highest_NQR_line_MHz": 13.0}, "S1": {"Vzz_1e21_V_per_m2": -8.9, "asymmetry": 0.34, "isotope": "33S", "quadrupole_coupling_size_MHz": 14.9, "highest_NQR_line_MHz": 7.61}, "S2": {"Vzz_1e21_V_per_m2": 9.95, "asymmetry": 0.23, "isotope": "33S", "quadrupole_coupling_size_MHz": 16.7, "highest_NQR_line_MHz": 8.43}, "S3": {"Vzz_1e21_V_per_m2": 9.37, "asymmetry": 0.05, "isotope": "33S", "quadrupole_coupling_size_MHz": 15.7, "highest_NQR_line_MHz": 7.87}, "S4": {"Vzz_1e21_V_per_m2": 9.88, "asymmetry": 0.04, "isotope": "33S", "quadrupole_coupling_size_MHz": 16.6, "highest_NQR_line_MHz": 8.3}, "S5": {"Vzz_1e21_V_per_m2": 9.9, "asymmetry": 0.17, "isotope": "33S", "quadrupole_coupling_size_MHz": 16.6, "highest_NQR_line_MHz": 8.34}, "S6": {"Vzz_1e21_V_per_m2": -7.76, "asymmetry": 0.43, "isotope": "33S", "quadrupole_coupling_size_MHz": 13.0, "highest_NQR_line_MHz": 6.71}}}, "ground_state": {"method": "r²SCAN", "program": "dft", "energy_above_hull_meV_per_atom": 0, "magnetic_order": "none"}, "notes_on_the_results": {"notes": ["By Löwdin's projections, Ga1's p orbital along the axis of Vzz holds 0.57 electrons, and the two across it 0.61 each on average; Ga2's p orbital along the axis of Vzz holds 0.59 electrons, and the two across it 0.61 each on average. These counts move charge from anions to cations, so they compare only between sites with like neighbours, and to about 0.03 electron. In our tests an imbalance of under 0.2 electron followed the gradient poorly.", "Where the asymmetry is near 1, Vzz's sign and axis say little."]}, "run_times": {"this_property": ["r²SCAN single point with electric field gradients (56 atoms, 45 k-points): 58 s on 16 vCPUs (Intel Xeon).", "r²SCAN single point (56 atoms, 45 k-points): 56 s on 16 vCPUs (Intel Xeon).", "Together these used 30 vCPU-minutes."]}}